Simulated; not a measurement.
{"formula": "NbTe5", "space_group": "Cmcm", "property": "electric field gradients and quadrupole couplings", "method": {"name": "r²SCAN+rVV10", "program": "dft", "known_error": "In our tests on 74 crystals, none a known magnet or with a U, 83 quadrupole couplings lay typically 10% from the measured ones, but small ones can be far off, and in four salts with nearly degenerate d orbitals Fe's Mössbauer splittings were mostly 1.6 to 3 times too large."}, "notes": ["The gradients are for atoms at rest. Vzz is the tensor's principal value of largest size. A coupling is the size of eQVzz/h, for the isotope's tabulated quadrupole moment Q (Stone, IAEA, INDC(NDS)-0833, 2021). A site's number counts its element's sites in the structure's order.", "Spin–orbit coupling is left out, which can move the gradients at and beside Te. In our tests it moved some heavy elements' by next to nothing, and Bi's in Bi₂Se₃ by over half.", "The gradients are those of the magnetic state, whose order, uneven filling of the orbitals or slight distortion can give a site a gradient or an asymmetry that the structure's symmetry forbids. Where it makes a site's atoms differ, the largest is given. An NQR line leaves out the hyperfine field of that order, which would split it."], "caution": "Some of these results are doubtful; see the notes after them.", "structure": {"cell": {"a": 3.86, "b": 14.528, "c": 13.798}, "sites": [["Nb", "4c", 0, 0.1969, 0.25], ["Te", "4c", 0, 0.8435, 0.25], ["Te", "8f", 0, 0.2949, 0.0678], ["Te", "8f", 0, 0.421, 0.6522]], "relaxed_in": "r²SCAN+rVV10", "starting_structure": "a calculated one from the Open Quantum Materials Database"}, "values": {"sites": {"Nb": {"Vzz_1e21_V_per_m2": -2.89, "asymmetry": 0.16, "Vzz_axis": "along b", "isotope": "93Nb", "quadrupole_coupling_size_MHz": 22.3, "highest_NQR_line_MHz": 3.71}, "Te1": {"Vzz_1e21_V_per_m2": -22.8, "asymmetry": 0.63}, "Te2": {"Vzz_1e21_V_per_m2": -39.9, "asymmetry": 0.62}, "Te3": {"Vzz_1e21_V_per_m2": 52.8, "asymmetry": 0.19}}}, "ground_state": {"method": "r²SCAN+rVV10", "program": "dft", "energy_above_hull_meV_per_atom": 62, "magnetic_order": "antiferromagnetic"}, "notes_on_the_results": {"notes": ["By Löwdin's projections, Nb's d orbitals hold 4.32 electrons, and dxy + dx²−y² − (dxz + dyz)/2 − dz² is −0.08, with z along the axis of Vzz. These counts move charge from anions to cations, so they compare only between sites with like neighbours, and to about 0.03 electron. A positive imbalance makes Vzz more positive, but uneven p orbitals, which aren't counted, often outweigh it.", "At Te1, Te2 and Te3, a coarser mesh of k-points may change the gradient by up to a quarter, or by 0.04 × 10²¹ V/m² where it is small.", "The remaining notes are on the crystal's structure and ground state.", "Only some starts reach its moments, and DFT often gives such a metal moments that the real one lacks, so this one's may not be real."]}, "run_times": {"this_property": ["r²SCAN+rVV10 single point with electric field gradients, 2 runs (24 atoms, spin-polarised): 2.3 min (126 k-points) and 4.6 min (252 k-points) on 16 vCPUs (AMD EPYC).", "r²SCAN+rVV10 single point (24 atoms, 160 k-points, spin-polarised): 3.8 min on 16 vCPUs (AMD EPYC).", "Together these used 2.9 vCPU-hours."]}}